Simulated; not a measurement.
{"title": "NH₃(g) + H* → NH₂* + H₂(g), at a surface Si atom on H-covered 4H-SiC(0001)", "sort": "exchange with a surface group", "process": "epitaxy on 4H-SiC from the vapour, or its doping, pretreatment or contamination", "equation": "NH₃(g) + H* → NH₂* + H₂(g)", "surface": "H-covered 4H-SiC(0001): the face that ends in Si. Each dangling bond bears H. The site is a surface Si atom. In the equation, * marks a group on the surface.", "molecules": ["ammonia"], "series": [{"series": "exchange with a surface group, as the reaction changes (crystal: 4H-SiC; face: (0001); cover of the other sites: H; at a surface Si atom)", "what_changes": "the reaction", "here": "NH₃(g) + H* → NH₂* + H₂(g)"}, {"series": "exchange with a surface group, as the face changes (reaction: NH₃(g) + H* → NH₂* + H₂(g); crystal: 4H-SiC; cover of the other sites: H)", "what_changes": "the face", "here": "(0001), at a surface Si atom"}], "method": {"slab": "The slab has 8 atomic layers, and was built at the bulk's r²SCAN+rVV10 lattice constants. Its lowest two layers are held, as is the underside's ending of H. The top's reconstruction and cover were chosen, and weren't tested against others. For this record DFT relaxed all but the 36 held atoms of the slab's 120 (Si₄₈C₄₈H₂₄), in a periodic cell of 10.65 by 10.65 Å at 120° (0.98 nm²) that is 27.5 Å high.", "dft": "Plane-wave PAW DFT in our DFT code, with a cutoff of 510 eV (around which the plane waves fade out), a 2×2 mesh of k-points shifted from Γ by 0.5 and 0.5 of a step, Gaussian smearing of 0.02 eV and a dipole correction. Each gas is one molecule in a box, at the same cutoff. Structures were converged on r²SCAN+rVV10's own forces, to 0.03 eV/Å unless a doubt says otherwise, by our optimiser, in which a learned potential only chooses the next point. Each energy is then a single point with a search for lower electronic states, magnetic ones included. The values in HSE06-D3(BJ), rev-vdW-DF2, RPBE and ωB97M-V are such single points on r²SCAN+rVV10's structures, and not those methods' own minima or saddles. RPBE has no dispersion term, so can put a state that dispersion binds, as it does a large adsorbed molecule, far too high.", "search": "Paths were searched with the potential PET-MAD (PET-MAD-S 1.6, learned from r²SCAN without spin), with D3(BJ) added. From 1 choice of reacting atoms it relaxed 112 poses with the bonds half made, tried to climb from 16 of them to saddles, and drove the bonds from 10 other starts, and found 10 paths, repeats included. One of the lowest paths was then tried in DFT. Each saddle has a negative curvature in DFT, and was followed down on both sides. A lower path, or another reaction altogether, may exist. Any barrier between the gas and the path's start wasn't searched for in DFT.", "clusters": "A value “on a cluster” is the slab's in ωB97M-V, plus the named method's less ωB97M-V's on C3H13NSi, which is cut from each structure around the reacting atoms, with H on its 9 cut bonds. A gas is its own cluster. Those runs are our DFT code's, all-electron and scalar-relativistic, with the functionals in x2c-TZVPPall with added diffuse functions, and with no counterpoise correction. CCSD(T) is on restricted Hartree–Fock orbitals, with a frozen core and frozen natural orbitals, in x2c-TZVPPall, and MP2 adds the step to x2c-QZVPPall with diffuse functions, without extrapolating. Whatever the cluster leaves out, such as most of a molecule's binding by dispersion, stays the hybrid's. As a test of the cut, the change from r²SCAN+rVV10 to ωB97M-V in the barrier differs by 0.07 eV between cluster and slab, or 5% of that value.", "zero_point_terms": "They are harmonic, from the vibrations of 9 atoms at and around the reacting bonds, with all the others held. Each is for r²SCAN+rVV10's own states, and needn't suit a method whose value is between others.", "warnings": "The optimiser's points go through the program's interface for dynamics, which can warn of a trajectory's energy whenever the search jumps to an unrelated structure. A real change of electronic state at a given structure shows against its single point, and is then listed as a doubt."}, "known_errors": ["This sort of step hasn't been checked against measurements. Where 17 of our saddles' energies from the gas were set against experiments, mostly for small molecules on silicon and metals, r²SCAN+rVV10 was off by 0.38 eV on average (70% of their mean size), and too low in 16. On the same structures the error was 0.30 eV (55%) in rev-vdW-DF2, 0.28 eV (51%) in RPBE.", "In 94 random steps of this kind, a second search with two to four times the tries found a path more than 0.1 eV lower, or one with no barrier, in 6, where barriers averaged 1.0 eV. Six slower ones hadn't ended, and neither search can find a mechanism that wasn't among its routes.", "On our structures, mostly of non-metals, VASP's single points repeated 133 of r²SCAN+rVV10's barriers to 0.008 eV on average (1% of their mean size), and 159 reaction energies to 0.012 eV (1%). A finer k-mesh moved such values by under 0.01 eV on average (under 1%), and by 0.17 eV at most.", "Energies are electronic ones, extrapolated to no smearing, with no zero-point, thermal or entropy terms and no spin–orbit coupling. They hold for this slab and coverage, and the slab's size wasn't varied for this case."], "reacting_bonds": {"site_and_mechanism": "the two bonds swap partners", "bonds_to_form": ["N121–Si5", "H122–H119"], "bonds_to_break": ["N121–H122", "Si5–H119"]}, "outcome": "One saddle was found on the path.", "values": [{"quantity": "barrier", "definition": "The energy of the saddle less that of the path's start.", "eV": {"r²SCAN+rVV10": 1.4, "CCSD(T) on a cluster": 1.71, "HSE06-D3(BJ)": 1.37, "rev-vdW-DF2": 1.43, "RPBE": 1.86, "ωB97M-V": 1.6}, "agreement": "The slab's 4 methods with dispersion span 0.23 eV, or 16% of r²SCAN+rVV10's value.", "zero_point_term_to_add_eV": {"r²SCAN+rVV10": -0.04}}, {"quantity": "saddle's energy from the gas", "definition": "The energy of the saddle less that of the reactants apart. It's negative where the saddle lies below the gas's level.", "eV": {"r²SCAN+rVV10": 1.3, "CCSD(T) on a cluster": 1.59, "HSE06-D3(BJ)": 1.24, "rev-vdW-DF2": 1.33, "RPBE": 1.9, "ωB97M-V": 1.49}, "agreement": "The slab's 4 methods with dispersion agree on the sign, and span 0.25 eV, or 19% of r²SCAN+rVV10's value. RPBE, without dispersion, has the same sign as r²SCAN+rVV10.", "zero_point_term_to_add_eV": {"r²SCAN+rVV10": -0.01}}, {"quantity": "reverse barrier", "definition": "The energy of the saddle less that of the path's end.", "eV": {"r²SCAN+rVV10": 1.87, "CCSD(T) on a cluster": 2.17, "HSE06-D3(BJ)": 1.76, "rev-vdW-DF2": 1.86, "RPBE": 2.02, "ωB97M-V": 2.07}, "agreement": "The slab's 4 methods with dispersion span 0.31 eV, or 17% of r²SCAN+rVV10's value.", "zero_point_term_to_add_eV": {"r²SCAN+rVV10": 0.11}}, {"quantity": "largest rise", "definition": "Each method's own largest rise from one state to a later one, between the reactants and the products, among the states that it calculated. In r²SCAN+rVV10 it's from the path's start to the saddle.", "eV": {"r²SCAN+rVV10": 1.4, "CCSD(T) on a cluster": 1.71, "HSE06-D3(BJ)": 1.37, "rev-vdW-DF2": 1.43, "RPBE": 1.9, "ωB97M-V": 1.6}, "agreement": "The slab's 4 methods with dispersion span 0.23 eV, or 16% of r²SCAN+rVV10's value.", "zero_point_term_to_add_eV": {"r²SCAN+rVV10": -0.04}}, {"quantity": "adsorption energy", "definition": "The energy of the path's start less that of the reactants apart. It's negative where the gas binds, before it reacts. Only places near the reacting sites were searched.", "eV": {"r²SCAN+rVV10": -0.1, "CCSD(T) on a cluster": -0.11, "HSE06-D3(BJ)": -0.12, "rev-vdW-DF2": -0.1, "RPBE": 0.04, "ωB97M-V": -0.11}, "agreement": "The slab's 4 methods with dispersion agree on the sign, and span 0.02 eV. RPBE, without dispersion, has the opposite sign to r²SCAN+rVV10.", "zero_point_term_to_add_eV": {"r²SCAN+rVV10": 0.02}}, {"quantity": "reaction energy", "definition": "The energy of the products apart less that of the reactants apart. It's negative where the step releases energy. The surface after was relaxed from this path's end, and may not be in its lowest form.", "eV": {"r²SCAN+rVV10": -0.52, "CCSD(T) on a cluster": -0.52, "HSE06-D3(BJ)": -0.45, "rev-vdW-DF2": -0.48, "RPBE": -0.13, "ωB97M-V": -0.52}, "agreement": "The slab's 4 methods with dispersion agree on the sign, and span 0.07 eV, or 13% of r²SCAN+rVV10's value. RPBE, without dispersion, has the same sign as r²SCAN+rVV10.", "zero_point_term_to_add_eV": {"r²SCAN+rVV10": -0.18}}, {"quantity": "reaction energy before anything leaves", "definition": "The energy of the path's end less that of the reactants apart.", "eV": {"r²SCAN+rVV10": -0.56, "CCSD(T) on a cluster": -0.58, "HSE06-D3(BJ)": -0.51, "rev-vdW-DF2": -0.52, "RPBE": -0.13, "ωB97M-V": -0.58}, "agreement": "The slab's 4 methods with dispersion agree on the sign, and span 0.07 eV, or 12% of r²SCAN+rVV10's value. RPBE, without dispersion, has the same sign as r²SCAN+rVV10.", "zero_point_term_to_add_eV": {"r²SCAN+rVV10": -0.12}}, {"quantity": "desorption energy of what leaves", "definition": "The energy of the products apart less that of the path's end. It includes the surface's relaxation afterwards, and no barrier to it was searched for.", "eV": {"r²SCAN+rVV10": 0.04, "CCSD(T) on a cluster": 0.05, "HSE06-D3(BJ)": 0.06, "rev-vdW-DF2": 0.05, "RPBE": 0.0, "ωB97M-V": 0.05}, "agreement": "The slab's 4 methods with dispersion agree on the sign, and span 0.02 eV.", "zero_point_term_to_add_eV": {"r²SCAN+rVV10": -0.06}}], "rate_constants": {"about": "log₁₀ of rates in s⁻¹ over one saddle at one site, by harmonic transition-state theory. Each takes its method's energies, and r²SCAN+rVV10's quantum vibrations of the atoms that the zero-point terms cover, with those under 50 cm⁻¹ raised to that. The spread is that of the methods with dispersion. It isn't the whole error, since tunnelling, other paths, anharmonic motion and the other atoms' entropy are left out. None is given where a barrier is too low for the theory, or from a molecule that the method binds by under 3kT. They haven't been checked against measurements, and aren't rates of growth or etching.", "tables": [{"of": "From the gas over the saddle. It's for a free site and an ideal gas at 1 Torr, and holds while adsorbed molecules mostly desorb again. None is given where they would mostly fill the site.", "rates": [{"celsius": 1100, "log10_per_second": {"r²SCAN+rVV10": -2.6, "CCSD(T) on a cluster": -3.7, "HSE06-D3(BJ)": -2.4, "rev-vdW-DF2": -2.7, "RPBE": -4.8, "ωB97M-V": -3.3}, "spread_in_decades": 1.3}, {"celsius": 1350, "log10_per_second": {"r²SCAN+rVV10": -1.8, "CCSD(T) on a cluster": -2.7, "HSE06-D3(BJ)": -1.6, "rev-vdW-DF2": -1.9, "RPBE": -3.6, "ωB97M-V": -2.3}, "spread_in_decades": 1.1}, {"celsius": 1600, "log10_per_second": {"r²SCAN+rVV10": -1.1, "CCSD(T) on a cluster": -1.9, "HSE06-D3(BJ)": -1.0, "rev-vdW-DF2": -1.2, "RPBE": -2.7, "ωB97M-V": -1.6}, "spread_in_decades": 0.9}]}]}, "states": {"about": "All of these are r²SCAN+rVV10's, unless a key names another method. An atom's number is its place in the cell, and a bonded neighbour is any atom within about 1.3 times the sum of the covalent radii, which at a saddle can be a mere contact. Energies count from the surface before the step, with any arriving gas far away. An imaginary wavenumber is from DFT's curvature along a direction that the optimiser's model gave, so its size is a lower limit. Stiff vibrations are the harmonic ones above 1300 cm⁻¹, of the atoms around the reacting bonds alone. A slab's gap and edges are those of the whole thin slab at its k-points, surface states and underside included, so they aren't the material's own. Those points omit Γ, so they can overstate even the slab's gap, and serve only to compare states. Where a molecule has no bound empty level, its LUMO is a state of its box. The dipole is the whole cell's, and is positive where its positive end is on top.", "in_order": [{"state": "the surface before the step", "is": "a minimum", "lengths_Å": {"Si5–H119": 1.49}, "stiff_vibrations_per_cm": [2172], "bonded_neighbours_Å": {"Si5": "H119 1.49, C18 1.88, C19 1.88, C15 1.88", "H119": "Si5 1.49"}, "bader_charges_e": {"Si5": 2.86, "H119": -0.69}, "gap_eV": {"r²SCAN+rVV10": 3.15, "HSE06-D3(BJ)": 3.76}, "band_edges_from_the_vacuum_eV": {"r²SCAN+rVV10": {"highest_filled": -6.18, "lowest_empty": -3.02}, "HSE06-D3(BJ)": {"highest_filled": -6.55, "lowest_empty": -2.79}}, "dipole_e_Å": -0.99}, {"state": "the arriving gas", "is": "a molecule of NH₃", "lengths_Å": {"N121–H122": 1.01}, "stiff_vibrations_per_cm": [1670, 1671, 3473, 3592, 3595], "bonded_neighbours_Å": {"N121": "H122 1.01, H123 1.01, H124 1.01", "H122": "N121 1.01"}, "bader_charges_e": {"N121": -1.05, "H122": 0.35}, "homo_lumo_gap_eV": {"r²SCAN+rVV10": 6.23, "HSE06-D3(BJ)": 6.76}}, {"state": "the path's start", "is": "a minimum", "energy_eV": -0.1, "lengths_Å": {"N121–Si5": 4.28, "H122–H119": 3.83, "N121–H122": 1.01, "Si5–H119": 1.49}, "stiff_vibrations_per_cm": [1663, 1664, 2193, 3464, 3584, 3589], "bonded_neighbours_Å": {"Si5": "H119 1.49, C15 1.88, C19 1.88, C18 1.88", "H119": "Si5 1.49", "N121": "H122 1.01, H123 1.01, H124 1.01", "H122": "N121 1.01"}, "bader_charges_e": {"Si5": 2.86, "H119": -0.68, "N121": -1.06, "H122": 0.35, "sum over the atoms from the gas": 0.0}, "gap_eV": {"r²SCAN+rVV10": 3.15, "HSE06-D3(BJ)": 3.75}, "dipole_e_Å": -0.84}, {"state": "the saddle", "is": "a saddle", "energy_eV": 1.3, "lengths_Å": {"N121–Si5": 1.84, "H122–H119": 1.13, "N121–H122": 1.17, "Si5–H119": 2.46}, "angles_deg": {"H122–N121–Si5": 89, "H119–Si5–N121": 60, "N121–H122–H119": 150, "Si5–H119–H122": 61}, "imaginary_wavenumber_per_cm": 706, "stiff_vibrations_per_cm": [1482, 1551, 1572, 1862, 3451, 3540], "bonded_neighbours_Å": {"Si5": "N121 1.84, C18 1.85, C15 1.86, C19 1.86", "H119": "none", "N121": "H123 1.02, H124 1.02, H122 1.17, Si5 1.84", "H122": "N121 1.17"}, "bader_charges_e": {"Si5": 2.97, "H119": -0.55, "N121": -1.42, "H122": 0.42}, "gap_eV": {"r²SCAN+rVV10": 2.96, "HSE06-D3(BJ)": 3.55}, "dipole_e_Å": -0.64}, {"state": "the path's end", "is": "a minimum", "energy_eV": -0.56, "lengths_Å": {"N121–Si5": 1.71, "H122–H119": 0.74, "N121–H122": 2.91, "Si5–H119": 5.06}, "stiff_vibrations_per_cm": [1574, 3555, 3645, 4389], "bonded_neighbours_Å": {"Si5": "N121 1.71, C19 1.88, C15 1.88, C18 1.89", "H119": "H122 0.74", "N121": "H124 1.01, H123 1.01, Si5 1.71", "H122": "H119 0.74"}, "bader_charges_e": {"Si5": 3.0, "H119": -0.01, "N121": -1.58, "H122": 0.01}, "gap_eV": {"r²SCAN+rVV10": 3.15, "HSE06-D3(BJ)": 3.75}, "dipole_e_Å": -0.83}, {"state": "the surface after the step", "is": "a minimum", "lengths_Å": {"N121–Si5": 1.71}, "stiff_vibrations_per_cm": [1574, 3562, 3650], "bonded_neighbours_Å": {"Si5": "N121 1.71, C19 1.88, C15 1.88, C18 1.89", "N121": "H124 1.01, H123 1.01, Si5 1.71"}, "bader_charges_e": {"Si5": 3.0, "N121": -1.58}, "gap_eV": {"r²SCAN+rVV10": 3.15, "HSE06-D3(BJ)": 3.75}, "band_edges_from_the_vacuum_eV": {"r²SCAN+rVV10": {"highest_filled": -5.86, "lowest_empty": -2.72}, "HSE06-D3(BJ)": {"highest_filled": -6.25, "lowest_empty": -2.5}}, "dipole_e_Å": -0.82}, {"state": "the leaving gas", "is": "a molecule of H₂", "lengths_Å": {"H122–H119": 0.74}, "stiff_vibrations_per_cm": [4424], "bonded_neighbours_Å": {"H119": "H122 0.74", "H122": "H119 0.74"}, "bader_charges_e": {"H119": 0.0, "H122": 0.0}, "homo_lumo_gap_eV": {"r²SCAN+rVV10": 10.91, "HSE06-D3(BJ)": 11.48}}]}, "structures": {"about": "Positions in Å of the reacting groups and the atoms that hold them, with the vacuum along +z. The slab is periodic in its plane, so two bonded atoms may be printed a cell apart. The minima and saddles are r²SCAN+rVV10's.", "the path's start": "Si5 1.77 3.07 15.25; C15 0.89 1.54 14.63; C18 3.55 3.07 14.63; C19 0.89 4.61 14.62; H119 1.77 3.08 16.74; N121 3.47 3.38 19.17; H122 3.47 3.24 20.18; H123 3.59 4.37 19.02; H124 4.32 2.93 18.83", "the saddle": "Si5 1.81 3.07 15.17; C15 0.90 1.54 14.66; C18 3.57 3.08 14.61; C19 0.90 4.61 14.66; H119 -0.29 3.06 16.47; N121 1.86 3.08 17.02; H122 0.69 3.06 17.03; H123 2.25 3.91 17.44; H124 2.27 2.25 17.45", "the path's end": "Si5 1.76 3.08 15.27; C15 0.89 1.54 14.63; C18 3.54 3.08 14.63; C19 0.89 4.61 14.63; H119 -0.75 3.22 19.66; N121 1.62 3.08 16.97; H122 -0.53 3.22 18.95; H123 1.80 3.91 17.51; H124 1.80 2.25 17.52"}, "run_times": ["relaxations with the learned potential PET-MAD and D3(BJ) (120 atoms): 16 s on 8 vCPUs (Intel Xeon).", "search for the step's paths with the learned potential PET-MAD and D3(BJ) (124 atoms): 2,356 s on 16 vCPUs (AMD EPYC).", "r²SCAN+rVV10 relaxation in our DFT code, with the learned potential PET-MAD choosing the steps, 3 runs (120 to 124 atoms): 37 to 78 s each on 16 vCPUs (AMD EPYC, Intel Xeon).", "r²SCAN+rVV10 single point in our DFT code, with a search for lower electronic states, 6 runs (120 to 124 atoms): 75 to 225 s each on 16 vCPUs (AMD EPYC, Intel Xeon).", "r²SCAN+rVV10 relaxation of a molecule in our DFT code, with the learned potential PET-MAD choosing the steps, 2 runs (2 to 4 atoms): 12 to 19 s each on 8 vCPUs (AMD EPYC, AMD EPYC 9755).", "r²SCAN+rVV10 single point of a molecule in our DFT code, with a search for lower electronic states, 2 runs (2 to 4 atoms): 13 to 34 s each on 8 vCPUs (AMD EPYC, AMD EPYC 9755).", "r²SCAN+rVV10 search for saddles and their ends in our DFT code, with the learned potential PET-MAD choosing the steps (124 atoms): 477 s on 16 vCPUs (AMD EPYC).", "rev-vdW-DF2 single point of a molecule in our DFT code, with a search for lower electronic states, 2 runs (2 to 4 atoms): 10 to 13 s each on 8 vCPUs (AMD EPYC, AMD EPYC 9755).", "RPBE single point of a molecule in our DFT code, with a search for lower electronic states, 2 runs (2 to 4 atoms): 6 to 7 s each on 8 vCPUs (AMD EPYC, AMD EPYC 9755).", "HSE06-D3(BJ) single point of a molecule in our DFT code, with a search for lower electronic states, 2 runs (2 to 4 atoms): 11 to 21 s each on 8 vCPUs (AMD EPYC, AMD EPYC 9755).", "ωB97M-V single point of a molecule in our DFT code, with a search for lower electronic states, 2 runs (2 to 4 atoms): 32 to 59 s each on 8 vCPUs (AMD EPYC, AMD EPYC 9755).", "rev-vdW-DF2 single point in our DFT code, with a search for lower electronic states (120 atoms): 43 s on 16 vCPUs (AMD EPYC).", "RPBE single point in our DFT code, with a search for lower electronic states (120 atoms): 46 s on 16 vCPUs (AMD EPYC).", "HSE06-D3(BJ) single point in our DFT code, with a search for lower electronic states (120 atoms): 17 s on one H200.", "ωB97M-V single point in our DFT code, with a search for lower electronic states (120 atoms): 32 s on one H200.", "rev-vdW-DF2 single points on 4 structures in our DFT code, with a search for lower electronic states (124 atoms): 209 s on 16 vCPUs (AMD EPYC).", "RPBE single points on 4 structures in our DFT code, with a search for lower electronic states (124 atoms): 266 s on 16 vCPUs (Intel Xeon 6975P-C).", "HSE06-D3(BJ) single points on 4 structures in our DFT code, with a search for lower electronic states (124 atoms): 1,735 s on 16 vCPUs (Intel Xeon 6975P-C).", "ωB97M-V single points on 4 structures in our DFT code, with a search for lower electronic states (124 atoms): 5,989 s on 16 vCPUs (AMD EPYC).", "r²SCAN+rVV10 force constants by finite differences in our DFT code, 5 runs (120 to 124 atoms): 217 to 568 s each on 16 vCPUs (AMD EPYC, Intel Xeon).", "r²SCAN+rVV10 force constants by finite differences in our DFT code, 2 runs (2 to 4 atoms): 40 to 61 s each on 8 vCPUs (AMD EPYC, AMD EPYC 9755).", "single points of a molecule or a capped cluster in HSE06-D3(BJ), ωB97M-V, r²SCAN+rVV10, in a triple-zeta basis, in our DFT code, 7 runs (2 to 18 atoms): 5 to 26 s each on 8 vCPUs (AMD EPYC, Intel Xeon).", "CCSD(T) of a molecule or a capped cluster in a triple-zeta basis, with MP2 in a quadruple-zeta one, in our DFT code, 7 runs (2 to 18 atoms): 5 to 215 s each on 8 vCPUs (AMD EPYC, Intel Xeon)."]}